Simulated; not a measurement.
{"formula": "CsFeAlH6", "space_group": "P312", "property": "Bader charges", "method": {"name": "r²SCAN, with Bader's analysis of the density", "program": "our DFT code", "known_error": "In our tests on over 100 crystals, our DFT code's and VASP's mean charges of an element differed by 0.01 e in the median, and by about 0.3 e at most, in perchlorates, where our DFT code's match a calculation with all the electrons."}, "notes": ["A Bader charge is not an oxidation state: in a salt it's usually smaller, and in an alloy it also counts how the atoms share the space.", "Our own script averages the atoms' charges, and gives any maximum of the density on a bond between two like atoms of a non-metal or metalloid to those atoms.", "The remaining notes are on the crystal's structure and ground state.", "The gap in r²SCAN is typically 20 to 30% too narrow, by our tests."], "structure": {"cell": {"a": 4.31, "c": 6.563}, "sites": [["Cs", "1a", 0, 0, 0], ["Fe", "1d", "1/3", "2/3", 0.5], ["Al", "1f", "2/3", "1/3", 0.5], ["H", "6l", 0.0392, 0.3809, 0.3516]], "relaxed_in": "r²SCAN", "starting_structure": "a calculated one from the Alexandria database"}, "values": {"mean_charges_e": {"Cs": 0.81, "Fe": 0.43, "Al": 2.36, "H": -0.6}, "mean_basin_volumes_Å3": {"Cs": 37.7, "Fe": 11.7, "Al": 4.7, "H": 8.6}}, "ground_state": {"method": "r²SCAN", "program": "our DFT code", "energy_above_hull_meV_per_atom": 0, "magnetic_order": "none"}, "run_times": {"this_property": ["Our DFT code, r²SCAN single point with Bader charges (9 atoms, 384 k-points): 6 s on 4 vCPUs (AMD EPYC)."]}}